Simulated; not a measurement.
{"step": "SiBr3* → SiBr2* + Br*", "face": "C49-TiSi₂(021)", "about": "Part of a network of reactions for the thermal atomic layer deposition of TiSi2 on itself. The slab was cut from the crystal at rev-vdW-DF2's lattice (a = 3.537, b = 13.585, c = 3.572 Å), and is 8.6 Å thick, with its lowest 56% of atoms held and Si outermost. In rev-vdW-DF2 it had the lowest surface energy, by only 0.1%, of 34 endings of 9 low-index faces that aren't polar, each in its smallest cell, at chemical potentials midway between those of the film's equilibria with its two neighbouring solids. In rev-vdW-DF2's tests of this slab with Cl, CO and an adatom, a finer k-mesh than the energies' moved an energy of adsorption by up to 0.010 eV (0.7%), a wider cell (where the site was the same) by 0.01 eV (0.8%), and more held layers by 0.04 eV (3.3%), where the percentages are of those energies' mean size. By rev-vdW-DF2's static energies this ending would take up more Si even at the film's Si-poor limit, so a lone fragment here binds to a face that would probably be partly covered. The solid TiSi2 of a cycle's reactions is the usual form, against which this one's static energy is -0.015 eV an atom in rev-vdW-DF2. The film is taken to be this form of the crystal, though it may grow in another, or be amorphous.", "method": "Plane-wave PAW DFT in our DFT code. rev-vdW-DF2 made the structures and vibrations, from starts that learned potentials proposed, and r²SCAN+rVV10, optB88-vdW and RPBE are single points on those structures. optB88-vdW is close kin to rev-vdW-DF2, so their agreement shows little, and RPBE has no dispersion, so it binds large fragments too weakly. A star marks what is adsorbed. Each fragment is alone in its cell on a clean face, where a film that grows is crowded and rough. Energies are electronic, with no zero-point energy unless they say so. The slab is Ti30Si60, with its lowest 50 atoms held, in a cell of 1.36 nm² by 25 Å, with a dipole correction. Its k-mesh is 2×2 shifted for structures and 3×3 for energies, which are extrapolated from a Gaussian smearing of 0.2 eV. Each energy had a search for lower electronic states. rev-vdW-DF2's also tested for a magnet, and the other methods have spin only where it found one. Wavenumbers are with the slab held still, so by the reduced mass the stretch of a bond to one of its atoms is too low, by up to about half where that atom is much the lighter. Reactants and products are each at their lowest found, and apart, from runs that aren't among those timed here. Atoms count as bonded within 1.22 times the sum of their covalent radii plus 0.1 Å, and hollows of different stacking aren't told apart.", "search": "The learned potential PET-MAD began 18 scans and 40 guesses with the bonds half made, and refined the lowest, which it also tried at 24 other places. Another learned potential climbed from 32 copies of the lowest tops. DFT tried 3 of the lowest paths, and a lower one may exist. Moves between sites and conformers are taken to be faster than the step. One calculator jumped between all these structures, which is the likely cause of any warning on its trajectory's energy.", "known_errors": ["Against 15 barriers of small molecules on Ru, Rh, Ir and NiAl, derived from measurements (three are those of functionals that match molecular beams, one of them RPBE), the mean absolute error was 0.41 eV (46% of the mean size) in rev-vdW-DF2, 0.50 (55%) in r²SCAN+rVV10, 0.35 (39%) in optB88-vdW and 0.16 (18%) in RPBE. On average rev-vdW-DF2 put the 7 from the gas 0.56 eV (77%) too low, the 5 splittings on the surface 0.29 eV (31%) too low and the 3 recombinations 0.28 eV (22%) too high. In rev-vdW-DF2, 29 differences between them of over 0.2 eV (0.87 on average) were 58% off, and 86% had the right sign. So rev-vdW-DF2 missed our pass mark (0.2 eV and 25%, with differences under 50% off and 85% right in sign). RPBE met it. Trends between faces are barely tested. No measured case had a halogen, a precursor or a large ligand, or was on Mo or a silicide.", "A random 162 steps were searched again on PET-MAD alone, about three times as hard and from another seed. In rev-vdW-DF2 its top was over 0.1 eV lower (about 14% of a typical barrier) in 24, and that much higher in 11. Only 10 of the lower ones were converged saddles that lead to the products, and those were at most 0.5 eV lower.", "As a test of the program alone, VASP made r²SCAN+rVV10 single points on the same structures for 1099 steps of smaller fragments without spin. Its barriers differed from our DFT code's by a mean 0.004 eV (0.6% of their mean size), and by at most 0.03."], "outcome": "The top is a saddle that was converged on DFT's forces, with a negative curvature along its mode. DFT relaxations from its two sides gave the structures before and after it. Those could stop at 0.05 eV/Å, so either may be a shelf and no true minimum. The saddle's mode hardly changes the reacting Si–Br distance, so it's mainly another motion, such as a turn, a slide or an approach to the slab.", "top_above_the_reactants_eV": {"rev-vdW-DF2": 0.25, "r²SCAN+rVV10": 0.45, "optB88-vdW": 0.31, "RPBE": 0.35, "range": "0.20 eV, 59% of their mean size (0.20 eV without RPBE)"}, "reaction_energy_eV": {"rev-vdW-DF2": -0.76, "r²SCAN+rVV10": -0.83, "optB88-vdW": -0.65, "RPBE": -0.66, "range": "0.18 eV, 25% of their mean size (0.18 eV without RPBE)", "signs": "agree"}, "rates": {"about": "By transition-state theory, at kT/h over the highest in free energy of the top and the two sides, with no tunnelling, diffusion or count of equivalent paths. Where two fragments meet, a constant is per site, and is to be multiplied by both coverages. The adsorbate's atoms vibrate harmonically on a rigid slab, with imaginary modes and those under 50 cm⁻¹ raised to that, which understates the entropy of what is loosely bound.", "°C": [200, 300, 400], "forward": {"rev-vdW-DF2_zero_point_change_to_the_top_eV": -0.02, "rev-vdW-DF2_prefactor_over_the_top_at_300_°C_per_s": "1.5e+12", "log10_rate_constant_per_s": {"rev-vdW-DF2": [9.7, 10.1, 10.5], "r²SCAN+rVV10": [7.5, 8.4, 8.9], "optB88-vdW": [9.0, 9.6, 10.0], "RPBE": [8.6, 9.2, 9.7], "range": [2.2, 1.7, 1.6], "range_without_RPBE": [2.2, 1.7, 1.6]}}, "backward": {"rev-vdW-DF2_zero_point_change_to_the_top_eV": -0.01, "rev-vdW-DF2_prefactor_over_the_top_at_300_°C_per_s": "2.3e+12", "log10_rate_constant_per_s": {"rev-vdW-DF2": [1.7, 3.6, 4.9], "r²SCAN+rVV10": [-1.2, 1.2, 2.9], "optB88-vdW": [2.2, 4.0, 5.2], "RPBE": [1.7, 3.6, 4.9], "range": [3.4, 2.8, 2.3], "range_without_RPBE": [3.4, 2.8, 2.3]}}}, "in_rev-vdW-DF2": {"apart": {"SiBr3*": "Si to 1 Si", "Br*": "Br to 1 Si and 1 Ti", "SiBr2*": "Si to 2 Si"}, "along_the_path": {"before": {"eV_against_the_top_on_the_structures_mesh": -0.02, "parting_Si2–Br3_Å": 2.3, "bonded": "Si to 1 Ti"}, "top": {"eV_against_the_top_on_the_structures_mesh": 0.0, "parting_Si2–Br3_Å": 2.34, "bonded": "Si to 1 Si and 1 Ti"}, "after": {"eV_against_the_top_on_the_structures_mesh": -0.66, "parting_Si2–Br3_Å": 4.27, "bonded": "Si to 1 Si and 1 Ti; Br to 1 Si and 1 Ti"}}, "at_the_top": {"bonds_to_the_slab_Å": {"Si2–Ti(s)": [2.59], "Si2–Si(s)": [2.89]}, "own_bonds_Å": {"Br1–Si2": 2.36, "Si2–Br3": 2.34, "Si2–Br4": 2.29}, "bader_charge_e": -0.54, "bader_charges_e": {"Br1": -0.58, "Si2": 1.27, "Br3": -0.6, "Br4": -0.63}, "work_function_eV": {"clean": 4.95, "with_it": 5.38}, "d_band_centre_of_the_bonded_atoms_when_clean_eV": 1.01, "largest_move_of_a_slab_atom_Å": 0.12, "wavenumbers_cm-1": "12i 11 27 61 68 78 104 107 150 302 318 370", "structure_Å": "Br1 0.00 0.00 2.79; Si2 -1.31 -1.51 1.54; Br3 -0.28 -3.48 2.27; Br4 -3.23 -1.48 2.79; Ti(s) -1.34 -1.16 -1.03; Si(s) 1.07 -0.97 0.00"}}, "run_times": ["a search for a fragment's poses with the learned potential PET-MAD (94 atoms): 533 s on 16 vCPUs (AMD EPYC).", "a search for a step's saddles with the learned potential PET-MAD (94 atoms): 903 s on 16 vCPUs (AMD EPYC).", "rev-vdW-DF2 search for a saddle and its ends in our DFT code, with the learned potential PET-MAD choosing the steps, 2 runs (94 atoms): 334 to 2,647 s each on 16 vCPUs (AMD EPYC).", "rev-vdW-DF2 relaxation of a slab in our DFT code (90 atoms): 52 s on 16 vCPUs (Intel Xeon).", "rev-vdW-DF2 single point on a slab in our DFT code, with a search for lower electronic states, 3 runs (90 to 94 atoms): 31 to 283 s each on 16 vCPUs (AMD EPYC, Intel Xeon).", "r²SCAN+rVV10 single point on a slab in our DFT code, with a search for lower electronic states, 2 runs (90 to 94 atoms): 119 to 155 s each on 16 vCPUs (AMD EPYC).", "optB88-vdW single point on a slab in our DFT code, with a search for lower electronic states, 2 runs (90 to 94 atoms): 33 to 92 s each on 16 vCPUs (AMD EPYC, Intel Xeon).", "RPBE single point on a slab in our DFT code, with a search for lower electronic states, 2 runs (90 to 94 atoms): 44 to 57 s each on 16 vCPUs (AMD EPYC, Intel Xeon).", "searches for saddles and their ends with a learned potential, and not DFT (94 atoms): 20 s on one shared H100.", "rev-vdW-DF2 force constants of an adsorbate by finite differences in our DFT code (94 atoms): 688 s on 16 vCPUs (Intel Xeon)."]}